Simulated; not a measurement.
{"formula": "FeCu2Zn", "space_group": "P4mm", "property": "optical response and colour of a metal", "method": {"name": "r²SCAN", "program": "dft", "known_error": "In our tests on 21 metals, its reflectance near 633 nm missed the measured one by 4 percentage points in the median, but by 19 to 28 in copper, TiN and AuAl₂, and in an earlier test by 38 in VN."}, "notes": ["The spectrum is that of independent particles, without local fields or spin–orbit coupling. The free electrons' damping isn't calculated, but taken as 0.1 eV. The transitions between bands are smeared by 0.1 eV, and their lifetimes, which would smooth peaks and dips, are left out.", "A reflectance is a flat surface's at normal incidence, and the colour is that of its mirror reflection in daylight. They and ε are means over polarisations. The film is free-standing and has that mean ε, and the sunlight is AM1.5G. The sphere is far smaller than the wavelength, and a value for a range is a mean over photon energy. The dip is the lowest clear local minimum from 390 to 750 nm, and its place is only rough.", "r²SCAN puts the filled d bands of Cu too high, so any transitions from them begin too low, in a true metal by some tenths of an eV. These are the figures of the magnetic order that is given, and can change much with that order. The plasma energy and colour can be far off if the moments are false.", "The lowest plasmon is taken as the first energy at which ε₁ rises through zero with an ε₂ under 2, or under 5 if that zero is sharp. The strongest peak of energy loss can lie far higher. Over 8 eV ε₁ often grazes zero, so the plasmon can be many eV wide, and another zero could have counted. Its energy hasn't been tested against measurement.", "The remaining notes are on the crystal's structure and ground state.", "r²SCAN puts the magnetic metals Cr, Fe and Co too low in energy beside many of their compounds, so one that has been made can seem unstable, most of all where that element is among its competing phases.", "r²SCAN can give a metal moments that are too large, or that the real one lacks, and can choose the wrong order."], "values": {"unscreened_plasma_energy_of_free_electrons_eV": 6.7, "polarisation_of_plasmon_and_onset": "none, as they are those of the mean ε", "lowest_plasmon_eV": 11.76, "interband_onset_eV": null, "reflectance_percent": {"450 nm": 49, "550 nm": 53, "633 nm": 62, "650 nm": 64}, "permittivity_at_633_nm": {"ε1": -7.5, "ε2": 11}, "dip_in_reflectance": {"wavelength_nm": 480, "reflectance_percent": 46}, "interband_ε2": {"0.5 eV": 92, "0.75 eV": 49, "1 eV": 27, "1.25 eV": 17, "1.5 eV": 14, "2 eV": 11, "3 eV": 13, "5 eV": 7.2}, "plasmonic_quality_−ε1/ε2_at_633_nm": 0.68, "colour_CIELAB": {"L*": 78, "a*": 5, "b*": 5, "C*": 7}, "sunlight_absorbed_by_an_opaque_piece_percent": 31, "daylight_through_a_10_nm_film_percent": 35, "width_of_hyperbolic_range_eV": 0.0, "absorption_of_a_small_sphere_in_water_um2_per_um3": {"400 to 700 nm": 20, "700 to 1350 nm": 3.9}, "mean_interband_ε2_from_800_to_2500_nm": 35}, "structure": {"cell": {"a": 2.565, "c": 7.326}, "sites": [["Fe", "1a", 0, 0, 0], ["Cu", "1a", 0, 0, 0.4893], ["Cu", "1b", 0.5, 0.5, 0.2481], ["Zn", "1b", 0.5, 0.5, 0.7411]], "relaxed_in": "r²SCAN", "starting_structure": "a calculated one from the Alexandria database"}, "ground_state": {"method": "r²SCAN", "program": "dft", "energy_above_hull_meV_per_atom": 80, "magnetic_order": "ferromagnetic"}, "notes_on_the_results": {"notes": ["With the transitions between bands, the lowest plasmon lies at 11.76 eV, where the mean ε₁ rises through zero and ε₂, with the free electrons' part, is 1.6.", "Up to 8 eV, the mean ε₂ of the transitions between bands has local peaks of 96 at 0.4 eV and 14 at 2.8 eV. It is already over 1 at 0.3 eV, the lowest energy that is looked at, so no onset is given. A clear window, in which it stays under 1 just above the plasmon, is looked for only where the plasmon lies under 5 eV.", "The absorption of a small sphere of it in water has no strong, clear peak between 0.5 and 5 eV, but rises to 71 μm² per μm³ by 5 eV. The sphere's plasmon needs ε₁ near −3.5 and a small ε₂.", "From 2.55 eV to 2.81 eV, ε₁ is negative for one polarisation and positive for another. But to count as hyperbolic it has to be larger in size than ε₂ in both, and no such range is 0.05 eV wide. Within that stretch it comes nearest at 2.75 eV, where ε is −1.1 + 14i across c and 1.2 + 15i along c."]}, "run_times": {"this_property": ["r²SCAN single point with independent-particle optics (4 atoms, 4,332 k-points, 2,166-point k-mesh for the optics, 58 bands, k·p interpolation between the k-points, spin-polarised): 4.0 min on 4 vCPUs (Intel Xeon)."]}}